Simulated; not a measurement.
{"formula": "GeNb2Se6", "space_group": "C2/m", "property": "plasma frequency and Fermi velocity", "method": {"name": "r²SCAN+rVV10", "program": "The DFT code and BoltzTraP2 26.3.1", "known_error": "In our tests on 28 metals, its plasma frequencies missed the measured ones by 13% in the median and were mostly too high, most of all in the magnets Fe and FeSn, at 1.7 and 2.6 times the measured."}, "notes": ["BoltzTraP2 interpolated the bands from 1986 irreducible k-points. The sums over the Fermi surface are at 300 K, without spin–orbit coupling. The plasma frequency is Drude's, unscreened. All electrons are taken to have one mean free path λ, which isn't calculated. Correlations that make electrons heavier are left out."], "structure": {"cell": {"a": 12.516, "b": 3.356, "c": 10.666, "beta": 112.45}, "sites": [["Ge", "2a", 0, 0, 0], ["Nb", "4i", 0.3113, 0, 0.7017], ["Se", "4i", 0.018, 0, 0.257], ["Se", "4i", 0.2284, 0, 0.1352], ["Se", "4i", 0.3415, 0, 0.4574]], "relaxed_in": "r²SCAN+rVV10", "starting_structure": "a calculated one from the Alexandria database"}, "values": {"plasma_frequency_eV": 2.99, "rms_fermi_velocity_1e5_m_per_s": 4.66, "resistivity_times_mean_free_path_1e-16_ohm_m2": 28.6, "lowest_plasma_frequency_eV": 0.63, "highest_plasma_frequency_eV": 4.29, "resistivity_times_mean_free_path_along_best_axis_1e-16_ohm_m2": 15.7, "resistivity_times_mean_free_path_along_worst_axis_1e-16_ohm_m2": 416}, "ground_state": {"method": "r²SCAN+rVV10", "program": "dft", "energy_above_hull_meV_per_atom": 122, "magnetic_order": "none"}, "notes_on_the_results": {"notes": ["The plasma frequency is 4.29 eV along b, 2.82 at 11° from the normal to the ab plane and 0.63 at 11° from a, with a root mean square of 2.99. On their own k-mesh, these sums have 0.36 states per eV and atom at the Fermi level.", "The resistivity times λ is 15.7 × 10⁻¹⁶ Ω m² along b, 25.9 at 11° from the normal to the ab plane and 416 at 11° from a, with a harmonic mean of 28.6."]}, "run_times": {"this_property": ["r²SCAN+rVV10 single point with band energies, 8 runs (9 atoms, 225 k-points): from 11 s (bands at 111 k-points) to 29 s (bands at 787 k-points) on 16 vCPUs, summing to 2.6 min.", "BoltzTraP2, band interpolation and Boltzmann transport, 4 runs (9 atoms, 4 bands): from 2 s (111 irreducible k-points) to 16 s (1,986 irreducible k-points) on 4 vCPUs (AMD EPYC), summing to 24 s.", "Together these used 44 vCPU-minutes."]}}